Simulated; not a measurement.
{"formula": "Ti2CoCu", "space_group": "Fm-3m", "property": "relaxed structure and formation energy", "method": {"name": "r²SCAN", "program": "dft", "known_error": "On magnetic metals in our tests, it missed measured formation enthalpies by 0.08 eV per atom and volumes by 2% on average. Its competing phases and elements may have used any of our builds. Put on one zero, their energies agreed within 0.13 meV per atom in nine of ten, but about one magnetic run in fifty ended in another state."}, "notes": ["A learned potential took the relaxation's first steps, and DFT finished it. No distortion of lower symmetry was looked for, except any that an order of spins or orbitals brings, so the crystal may be unstable against one.", "The hull is built from a list of measured and predicted phases of these elements, in the same method. Most of those were relaxed by a learned potential and then loosely by DFT, which in a few left the potential's cell as it was.", "In our tests the cohesive energies of 22 transition metals missed by 0.4 eV per atom on average, and a compound carries its elements' errors in proportion.", "The states at the Fermi level are averaged over about 0.1 eV.", "The formation energy is relative to ω-Ti (lower in r²SCAN than its usual form), ferromagnetic fcc Co (lower in r²SCAN than its usual form) and fcc Cu.", "Our list of phases has no other structure of this formula, so none was compared.", "r²SCAN puts the magnetic metals Cr, Fe and Co too low in energy beside many of their compounds, so one that has been made can seem unstable, most of all where that element is among its competing phases. In our tests, the formation energies of CoSb, Co₂P, Zr₂Co, HfCo₂, FeGe, FeSi and Cr₃Si lay about 0.1 to 0.2 eV per atom above measured ones, but those of Pt's alloys with Cr or Fe (CrPt₃, FePt, FePt₃ and Fe₃Pt) lay about as far below.", "r²SCAN can give a metal moments that are too large, or that the real one lacks, and can choose the wrong order."], "structure": {"cell": {"a": 6.059}, "sites": [["Ti", "8c", 0.25, 0.25, 0.25], ["Co", "4a", 0, 0, 0], ["Cu", "4b", 0.5, 0.5, 0.5]], "relaxed_in": "r²SCAN", "before_relaxation": {"source": "a calculated one from the Alexandria database", "space_group": "Fm-3m", "cell": {"a": 6.044}, "sites": [["Ti", "8c", 0.25, 0.25, 0.25], ["Co", "4a", 0, 0, 0], ["Cu", "4b", 0.5, 0.5, 0.5]]}}, "values": {"formation_energy_eV_per_atom": -0.215, "energy_above_hull_meV_per_atom": 60, "cohesive_energy_eV_per_atom": 4.71, "band_gap_eV": 0.0, "states_at_fermi_level_per_eV_per_atom": 0.44, "unenhanced_sommerfeld_coefficient_mJ_per_K2_per_mol_of_atoms": 1.04, "density_g_per_cm3": 6.52, "volume_Å3_per_atom": 13.9, "magnetic_order": "ferrimagnetic", "kind_of_order_is_decided_in_this_method": true, "net_moment_μB_per_formula_unit": 0.04, "dimensions_of_bonding": 3, "is_polar": false, "nearest_neighbours_Å": {"Ti–Co": 2.62, "Ti–Cu": 2.62}, "neighbours": {"Ti": "4 Cu at 2.62 Å, 4 Co at 2.62 Å and 6 Ti at 3.03 Å", "Co": "8 Ti at 2.62 Å and 6 Cu at 3.03 Å", "Cu": "8 Ti at 2.62 Å and 6 Co at 3.03 Å"}, "lowest_mixture_of_other_formulas": [{"formula": "TiCo", "space_group": "Pm-3m", "share_of_atoms": 0.5, "formation_energy_eV_per_atom": -0.408, "structure_is_from": "the Materials Project"}, {"formula": "TiCu", "space_group": "P4/nmm", "share_of_atoms": 0.5, "formation_energy_eV_per_atom": -0.143, "structure_is_from": "the Materials Project"}], "energy_above_that_mixture_meV_per_atom": 60}, "run_times": {"relaxation_and_ground_state": ["The learned potential PET-OMat, first guess at the structure, which DFT may not use (4 atoms): 5 s on 4 vCPUs (AMD EPYC).", "r²SCAN single point, 2 runs (4 atoms, spin-polarised): 13 s (9×9×9 k-mesh, light settings) and 18 s (6×6×6 k-mesh) on 4 vCPUs (Intel Xeon).", "r²SCAN relaxation (4 atoms, 9×9×9 k-mesh, spin-polarised, 5 steps): 18 s on 4 vCPUs (Intel Xeon).", "r²SCAN relaxation, 2 runs (spin-polarised): 12 s (4 atoms, 16×16×16 k-mesh, 3 steps) and 13 s (8 atoms, 392 k-points, 5 steps) on 16 vCPUs (Intel Xeon).", "r²SCAN single point, 6 runs: from 5 s (4 atoms, 9×9×9 k-mesh, light settings) to 46 s (8 atoms, 864 k-points, spin-polarised) on 4 vCPUs (Intel Xeon), summing to 1.9 min.", "r²SCAN single point, 2 runs (16 atoms, 256 k-points, spin-polarised, light settings): 13 to 16 s each on 16 vCPUs (Intel Xeon).", "r²SCAN single point with band energies (4 atoms, 16×16×16 k-mesh, bands at 132 k-points, spin-polarised): 24 s on 4 vCPUs (Intel Xeon).", "Together these used 27 vCPU-minutes."]}}